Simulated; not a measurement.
{"formula": "ScZn3P3", "space_group": "P6_3/mmc", "property": "relaxed structure and formation energy", "method": {"name": "r²SCAN", "program": "dft", "known_error": "On compounds other than oxides and halides in our tests, it missed measured formation enthalpies by 0.06 eV per atom and volumes by 1.6% on average. Its competing phases and elements may have used any of our builds. Put on one zero, their energies agreed within 0.13 meV per atom in nine of ten, but about one magnetic run in fifty ended in another state."}, "notes": ["A learned potential took the relaxation's first steps, and DFT finished it. No distortion of lower symmetry was looked for, except any that an order of spins or orbitals brings, so the crystal may be unstable against one.", "The hull is built from a list of measured and predicted phases of these elements, in the same method. Most of those were relaxed by a learned potential and then loosely by DFT, which in a few left the potential's cell as it was.", "In our tests the cohesive energies of 22 transition metals missed by 0.4 eV per atom on average, and a compound carries its elements' errors in proportion.", "A label such as Zn1 counts that element's sites, in the structure's order.", "The formation energy is relative to hcp Sc (ferromagnetic in r²SCAN, unlike the real metal; the moments lower that metal by about 40 meV per Sc atom), hcp Zn and black P (measured enthalpies usually start from red P or else from white P, which lies higher).", "Our list of phases has no other structure of this formula, so none was compared."], "caution": "Some of these results are doubtful; see the notes after them.", "structure": {"cell": {"a": 3.906, "c": 19.37}, "sites": [["Sc", "2a", 0, 0, 0], ["Zn", "2c", "1/3", "2/3", 0.25], ["Zn", "4f", "1/3", "2/3", 0.6263], ["P", "2d", "1/3", "2/3", 0.75], ["P", "4f", "1/3", "2/3", 0.079]], "relaxed_in": "r²SCAN", "before_relaxation": {"source": "a guess, made by putting other elements into another crystal's structure, and relaxing or resizing it with learned potentials", "space_group": "P6_3/mmc", "cell": {"a": 3.911, "c": 19.413}, "sites": [["Sc", "2a", 0, 0, 0], ["Zn", "2c", "1/3", "2/3", 0.25], ["Zn", "4f", "1/3", "2/3", 0.6259], ["P", "2d", "1/3", "2/3", 0.75], ["P", "4f", "1/3", "2/3", 0.0788]]}}, "values": {"formation_energy_eV_per_atom": -0.666, "energy_above_hull_meV_per_atom": 16, "cohesive_energy_eV_per_atom": 3.32, "band_gap_eV": 0.32, "gap_is_direct": false, "least_direct_gap_eV": 0.79, "density_g_per_cm3": 4.33, "volume_Å3_per_atom": 18.28, "magnetic_order": "none", "dimensions_of_bonding": 3, "is_polar": false, "nearest_neighbours_Å": {"Zn–P": 2.26, "Sc–P": 2.73}, "neighbours": {"Sc": "6 P at 2.73 Å [ScP₆ octahedron]", "Zn1": "3 P at 2.26 Å [ZnP₃ trigonal plane]", "Zn2": "4 P (1 at 2.40 and 3 at 2.43 Å) [ZnP₄ tetrahedron]", "P1": "5 Zn (3 at 2.26 and 2 at 2.40 Å)", "P2": "3 Zn at 2.43 Å and 3 Sc at 2.73 Å"}, "shortest_distances_of_other_pairs_Å": {"Zn–Zn": 3.29, "Sc–Zn": 3.33, "Sc–Sc": 3.91}, "lowest_mixture_of_other_formulas": [{"formula": "Zn3P2", "space_group": "P4_2/nmc", "share_of_atoms": 0.714, "formation_energy_eV_per_atom": -0.277, "structure_is_from": "the Materials Project"}, {"formula": "ScP", "space_group": "Fm-3m", "share_of_atoms": 0.286, "formation_energy_eV_per_atom": -1.693, "structure_is_from": "the Materials Project"}], "energy_above_that_mixture_meV_per_atom": 16}, "notes_on_the_results": {"notes": ["With a gap as narrow as this crystal's, r²SCAN can put the wrong valley lowest, as it does in Ge.", "Through its 6 P, Sc shares edges with 6 Sc and 6 Zn, and corners with 6 Zn. Through its 3 P, Zn1 shares corners with 12 Zn (Zn–P–Zn 90 to 120°). Through its 4 P, Zn2 shares edges with 3 Sc, and corners with 3 Sc and 10 Zn (Zn–P–Zn 90 to 180°).", "The relaxed crystal is itself among the listed phases, one built by analogy with a form of YZn₃P₃.", "No moments survive from a start with parallel spins.", "The band gap is indirect, from Γ to M. The least direct gap lies at Γ.", "In r²SCAN, a gap as narrow as this crystal's is often half the real one, or less."]}, "run_times": {"relaxation_and_ground_state": ["The learned potential PET-MAD, first guess at the structure, which DFT may not use (14 atoms): 13 s on 4 vCPUs (AMD EPYC).", "r²SCAN single point, 4 runs (14 atoms): from 8 s (98 k-points, light settings) to 19 s (72 k-points, spin-polarised) on 4 vCPUs (AMD EPYC), summing to 52 s.", "r²SCAN relaxation (14 atoms, 128 k-points, 5 steps): 10 s on 16 vCPUs (AMD EPYC).", "r²SCAN single point with band energies (14 atoms, 128 k-points, bands at 66 k-points): 7 s on 16 vCPUs (AMD EPYC).", "r²SCAN single point with band energies (14 atoms, 128 k-points, bands at 8 k-points): 12 s on 4 vCPUs (AMD EPYC).", "Together these used 9.7 vCPU-minutes."]}}